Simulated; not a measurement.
{"defect": "a dangling bond on Si, backed by three Si (a model of the Pb1 centre)", "passivant": "NH₂", "place": "0.7 Å into the Si from interface 2, Si(001) under SiO₂", "stack": "SiO₂ on Si(001)", "series": ["one dangling bond's passivants (at H136, a dangling bond on Si, backed by three Si (a model of the Pb1 centre)) in a stack of SiO₂ on Si(001), by the passivant", "NH₂ on the dangling bonds in a stack of SiO₂ on Si(001)"], "model": "The clean cell has 258 atoms and is 12.2 × 12.2 Å in the plane. It repeats 18 Å of Si and 12 Å of amorphous SiO₂, with no vacuum. In the plane the Si has r²SCAN's lattice constant (a = 5.444 Å). The film is one small, fully bonded network of about 2.3 g/cm³, which stands in for the glass. The channel's atoms with one, two and three bonds to O number 2, 6 and 2 at interface 1, and 4, 5 and 2 at interface 2. The cell is one of 48 networks that were annealed by switching bonds under a model of springs, with six H atoms on chosen sorts of site. The learned potential PET-MAD relaxed the lowest, and r²SCAN chose among eight for a low energy, a clean gap, a small field in the channel and a usual density. The cell was aged until 47 anneals and pushes with PET-MAD proposed nothing that r²SCAN put 0.01 eV lower. r²SCAN then relaxed its atoms and its period. A real interface has many local structures, and this is only one.", "method": "Plane-wave PAW DFT in our DFT code, with waves that fade out about a cutoff of 510 eV and end at 561, the one k-point (¼, ¼, ¼) and 0.01 eV of Gaussian smearing. The meta-GGA r²SCAN and the screened hybrid HSE06 each relaxed all the atoms, at a fixed lattice. The learned potential PET-MAD, which knows no charge, relaxed 12 starts of the bare defect and 60 with the passivant, and proposed their forms. Rough neutral single points, and then the relaxed states' orbitals, suggested which charges could be stable with the Fermi level between about -1.6 and 2.7 eV on HSE06's scale below. No charge past ±4 was tried, nor past ±2 in a cell that differs from the clean one only by an O atom or an added H. r²SCAN relaxed the likeliest forms, and any that were built by rule, with the charge +1, 0 or −1 when bare and +2, +1 or 0 with the passivant. In each charge that the passivated one held, it also relaxed any new form among the lowest two that another learned potential found from those forms and 32 or more distortions. For the passivated defect that search had two rounds, whose starts and forms are counted together, repeats included. The second had more and other distortions, and handed up to twice as many forms to r²SCAN. HSE06 relaxed the lowest of them, and further starts. Each charge's lowest state was then solved again with a free spin and a search for lower electronic states. A charge counts only if it stays at the defect, and its periodic images are removed by this study's own solution of Komsa and Pasquarello's model for layered dielectrics. The single points are only of the charges that HSE06 holds. So small a cell can't show a shallow level. A layer's band edges are calculated apart, in the same functional on a k-mesh, and lined up by the potential at its inner atoms. They are the bulk material's, and lack a thin layer's confinement, though a monolayer's are those of the lone sheet. A crystal's have r²SCAN's shift from spin–orbit coupling, which nothing else has, and a glass's lie in the tails of its bands. No energy has vibrations or temperature.", "known_errors": "Against 10 measured activation energies of H₂'s reaction with dangling bonds and of the H's loss, with zero-point terms, HSE06 was 0.35 eV off on average (16% of their size). That missed our marks, but beat predicting no change between like cases. The others' mean misses were: HISS 0.36 eV (17%), r²SCAN 0.39 eV (18%). At the Si and Ge of a channel, its barriers counted from H₂ in the gas were on average 0.33 eV too low (21%), and its energies to free an H atom 0.48 eV too high (18%). Some of the measured barriers count from H₂ dissolved in the oxide, which could move that first error by 0.1 eV (6%) either way. Those are all in Si, SiGe, SiC or SiO₂, and no other material's, passivant's or step's energy was checked. r²SCAN's anharmonic X–H stretches were on average 2.6% from 12 measured ones, some of them on free surfaces. That failed our check, as it did no better between like cases than predicting no change. Against 10 measured levels of dangling bonds at Si and SiC under SiO₂, HSE06 was 0.58 eV off on average (28% of the gap). That failed our check, as it did no better between like cases than predicting no change. On Si its +1/0 levels were on average 0.31 eV too low (28%), and its 0/−1 levels 0.13 eV too high (12%). On SiC those of a C adatom over a second-layer C, which may not be the measured centre, were 2.01 eV too high (62%). Against 46 measured levels of main-group defects in bulk crystals, placed in the middle of such stacks' channels, HSE06 gave a value for 43, and was 0.13 eV off on average (7% of the gap). That missed our marks, but beat predicting no change between like cases. Against 24 measured levels of transition metals placed likewise, HSE06 was 0.18 eV off on average (13% of the gap). That passed our check. Against 9 measured levels in insulators, which are less surely assigned, HSE06 gave a value for 7, and was 0.54 eV off on average (8% of the insulator's calculated gap), mostly too low. That missed our marks, but beat predicting no change between like cases. Against 36 measured valence offsets at insulators, HSE06 was 0.73 eV off on average (36% of their size), mostly too low. That missed our marks, but beat predicting no change between like cases. HSE06's isotropic hyperfine couplings were a median of 22% from 9 measured ones. That missed our marks, but beat predicting no change between like cases. This stack's HSE06 barrier for holes from Si into amorphous SiO₂, as a mean over its interfaces, is 0.74 eV (17%) under the median of 4 laboratories' measurements. This stack's HSE06 barrier for electrons from the valence edge of Si into amorphous SiO₂, as a mean over its interfaces, is 0.49 eV (12%) under the median of 2 laboratories' measurements. A 4×4 k-mesh moved r²SCAN's formation energies of seven defects by up to 0.03 eV (about 1%) in a stack on Si that is 12 Å wide, and a Si vacancy's by 0.18 eV (about 5%) in one of 11 Å. The search for forms had one round unless the method says two, and it can miss a lower one, above all in a glass. After one round, a harder search put some charge over 0.1 eV lower in r²SCAN in 18 of 70 random defects, by 0.55 eV on average (19% of those formation energies) and up to 1.3. After two, a third round did so in 8 of 50 others, by 0.47 eV on average (23% of those formation energies) and up to 1.0. A state with fewer than two unpaired electrons had our DFT code's light search for lower electronic states, and its standard one lowered none of 180 such states. In 139 defects, VASP's r²SCAN levels on the same structures differed by 0.02 eV on average (0.8% of the first layer's HSE06 gap). In 73 cases drawn at random, a wider search from another seed found a passivated form over 0.1 eV lower in r²SCAN for 21, by up to 3.44 eV (74% of its binding energy). In 69 cases, VASP's r²SCAN binding energy on the same structures differed by 0.03 eV on average (0.5%).", "notes": ["The stack was built round an H atom at this site, so a larger passivant may have less room than one that was there as the insulator grew.", "In each charge the search preferred forms in which the passivant stays as a cap on that atom. One with other bonds can be lower.", "Bare: At a level outside the gap of Si, one of the two charges would in time give its carrier to those bands. It stays at the defect here, since this thin cell's gap is wider or its own atoms hold it.", "With the passivant: Other charges were tried only in r²SCAN, which gave none that HSE06 took up. This cell can't show a shallow level.", "With the passivant: The defect may have further levels in its own layer's wider gap, since a charge whose orbital lies in the bands of Si can't be kept on it here.", "With the passivant: In charge 0 it lies 0.6 Å into the amorphous SiO₂ from interface 2, Si(001) under SiO₂."], "conventions": "Edges, levels and orbitals count from each functional's own valence edge of Si, where that layer comes nearest to the bare defect. A built-in field makes that edge vary with depth, which moves any energy that changes the charge. A binding energy is what it takes to remove the passivant, and a reaction energy is negative where passivation gives energy off. An energy at an edge or at mid-gap has the Fermi level there in Si, and each defect in its lowest held charge. Atoms keep their numbers in the clean stack, added ones follow those, and z runs across the layers. Each near atom is at its periodic image nearest the defect, so a bond may cross the cell's edge. An IAO charge is an atom's charge in our DFT code's intrinsic atomic orbitals.", "band_edges_eV": {"HSE06": {"Si": {"valence": 0.0, "conduction": 1.13}, "amorphous SiO₂": {"valence": -3.86, "conduction": 3.61}}, "HISS": {"Si": {"valence": 0.0, "conduction": 1.41}, "amorphous SiO₂": {"valence": -4.38, "conduction": 4.17}}, "TASK": {"Si": {"valence": 0.0, "conduction": 1.0}, "amorphous SiO₂": {"valence": -3.65, "conduction": 4.84}}, "r²SCAN": {"Si": {"valence": 0.0, "conduction": 0.76}, "amorphous SiO₂": {"valence": -3.27, "conduction": 3.1}}, "G₀W₀ from HSE06, in the bulk crystal, on HSE06's scale, with no like correction to the defect's levels": {"known_error": "G₀W₀'s edges aren't shown to be better than the hybrids'. It has no vertex terms or vibrations, its gap of Si is 1.41 eV, or 26% over the 1.12 measured at room temperature, and a start from r²SCAN made seven crystals' gaps 6 to 15% narrower.", "Si": {"valence": -0.55, "conduction": 0.86}}}, "binding_energy_eV": {"against a free NH₂ radical": {"with both in charge 0": {"HSE06": 3.69, "HISS": 3.78, "r²SCAN": 3.72}, "at the valence edge": {"HSE06": 3.69, "HISS": 3.78, "r²SCAN": 3.72}, "at mid-gap": {"HSE06": 3.69, "HISS": 3.78, "r²SCAN": 3.72}, "at the conduction edge": {"HSE06": 3.51, "HISS": 3.66, "r²SCAN": 3.65}}}, "reaction_energy_at_mid-gap_eV": {"exchanging atoms with N₂ molecules and H₂ molecules": {"HSE06": -2.21, "HISS": -2.43, "r²SCAN": -2.24}, "from NH₃, giving off 1/2 H₂": {"HSE06": -1.09, "HISS": -1.2, "r²SCAN": -1.25}}, "effect on the gap of Si": {"bare, it has a deep level in the gap; with the passivant, it is neutral across the gap": ["HSE06", "HISS", "r²SCAN"]}, "lowest_held_charges_as_the_Fermi_level_rises_through_that_gap": {"bare": {"HSE06": ["0", "−1"], "HISS": ["0", "−1"], "TASK": ["0", "−1"], "r²SCAN": ["0", "−1"]}, "passivated": {"HSE06": ["0"], "HISS": ["0"], "r²SCAN": ["0"]}}, "charge_transition_levels_eV": {"bare": {"+1/0": {"HSE06": -0.14, "HISS": -0.06, "TASK": -0.48, "r²SCAN": -0.38}, "0/−1": {"HSE06": 0.95, "HISS": 1.29, "TASK": 0.72, "r²SCAN": 0.69}}, "passivated": "No deep level was found."}, "agreement_of_the_functionals": {"spread_of_the_binding_energy_at_mid-gap": "0.09 eV, or 2% of HSE06's binding energy", "all_give_the_reaction_with_the_elements_one_sign": true, "all_give_one_effect_on_the_gap": true}, "bare_at_mid-gap_in_HSE06": [{"charge": "0", "net_spin_moment_mu_B": 1, "atoms": [{"atom": "Si7", "bonds_angstrom": {"Si17": 2.331, "Si16": 2.35, "Si8": 2.392}, "bond_angles_degrees": [109.7, 110.3, 111.4], "iao_charge": -0.12, "iao_charge_in_the_clean_stack": -0.01}], "largest_move_of_a_host_atom_angstrom": {"within 5 Å": 0.09, "beyond": 0.02}, "hirshfeld_spins": {"Si7": 0.6}, "hyperfine_couplings_MHz": [{"atom": "Si7", "isotope": "Si-29", "isotropic": -285.4, "principal_values": [-432.0, -212.8, -211.3]}, {"atom": "Si28", "isotope": "Si-29", "isotropic": -31.6, "principal_values": [-41.2, -27.4, -26.1]}, {"atom": "Si27", "isotope": "Si-29", "isotropic": -30.4, "principal_values": [-37.9, -27.7, -25.6]}, {"atom": "Si8", "isotope": "Si-29", "isotropic": -6.8, "principal_values": [-12.5, -4.9, -3.1]}], "localised_orbitals": [{"eV": -0.35, "spin": "up", "filling": 1.0, "share_on_the_near_atoms": 0.53, "largest_shares": {"Si7": 0.28, "Si28": 0.04, "Si17": 0.04}}, {"eV": 1.27, "spin": "down", "filling": 0.0, "share_on_the_near_atoms": 0.68, "largest_shares": {"Si7": 0.39}}], "included_correction_for_periodic_images_eV": 0.0}], "passivated_in_HSE06": [{"charge": "0", "net_spin_moment_mu_B": 0, "atoms": [{"atom": "N259", "bonds_angstrom": {"H261": 1.008, "H260": 1.009, "Si7": 1.717}, "bond_angles_degrees": [108.8, 117.4, 118.3], "iao_charge": -0.93}, {"atom": "H260", "bonds_angstrom": {"N259": 1.009}, "iao_charge": 0.31}, {"atom": "H261", "bonds_angstrom": {"N259": 1.008}, "iao_charge": 0.3}, {"atom": "Si7", "bonds_angstrom": {"N259": 1.717, "Si17": 2.336, "Si16": 2.365, "Si8": 2.422}, "bond_angles_degrees": [104.3, 108.1, 108.4, 108.9, 109.6, 117.4], "iao_charge": 0.39, "iao_charge_in_the_clean_stack": -0.01}], "new_bonds_angstrom": {"Si7–N259": 1.72, "N259–H260": 1.01, "N259–H261": 1.01}, "largest_move_of_a_host_atom_angstrom": {"within 5 Å": 0.13, "beyond": 0.05}, "included_correction_for_periodic_images_eV": 0.0, "near_atoms_angstrom": {"N259": [-0.25, -0.06, -0.03], "H260": [-0.46, 0.76, -0.6], "H261": [-0.13, -0.85, -0.64], "Si7": [0.84, 0.15, 1.27], "O191": [1.53, 0.18, -2.46], "O215": [-1.17, -1.64, -2.38], "Si17": [-0.12, 1.83, 2.58], "O209": [2.19, -2.1, -1.22], "Si16": [0.95, -1.84, 2.54], "Si8": [3.11, 0.81, 0.73], "O205": [1.33, 2.63, -1.48], "O204": [-3.04, -1.25, -0.45], "Si160": [2.35, 1.51, -2.05], "Si143": [-2.67, -1.13, -2.02], "Si170": [2.12, -1.32, -2.63], "O235": [3.36, 1.13, -0.85], "O240": [-2.64, 0.41, -2.52], "O257": [-2.42, 3.09, 0.83], "O217": [-0.05, 4.17, 0.03], "O229": [1.09, -2.09, -3.62], "O135": [4.18, -0.33, 1.09], "Si163": [-0.53, -2.1, -3.8], "O134": [3.65, 2.06, 1.6]}}], "hydrogen's_vibrations_in_r²SCAN": {"charge": "0", "stretches_with_only_that_bond's_atoms_moving_per_cm": [{"bond": "N259–H261", "length_angstrom": 1.01, "with_H": {"harmonic": 3575, "anharmonic_fundamental": 3429}, "with_D": {"harmonic": 2612, "anharmonic_fundamental": 2533}}]}, "charges_tried_and_not_held_with_the_passivant": {"r²SCAN": {"+2": "a hole lay in the stack's own filled states, wholly or in part", "+1": "a hole lay in the stack's own filled states, wholly or in part"}}, "run_times": ["r²SCAN relaxation in our DFT code, 20 runs (257 to 260 atoms): 66 to 917 s each on 16 vCPUs (AMD EPYC, Intel Xeon, Intel Xeon 6975P-C, Intel Xeon Platinum 8259CL).", "search of the defect's forms with the learned potential PET-MAD, 3 runs (257 to 260 atoms): 237 to 721 s each on 16 vCPUs (AMD EPYC).", "r²SCAN single point with a search for lower states in our DFT code, 5 runs (257 to 260 atoms): 102 to 325 s each on 16 vCPUs (AMD EPYC, AMD EPYC 9755).", "r²SCAN rough single points on the proposed forms in our DFT code, 4 runs (257 to 260 atoms): 18 to 133 s each on 16 vCPUs (AMD EPYC, Intel Xeon).", "HSE06 relaxation in our DFT code (258 atoms): 20 s on one H100.", "HSE06 single point with a search for lower states in our DFT code, 3 runs (257 to 258 atoms): 33 to 40 s each on one H200.", "HSE06 relaxation in our DFT code, 4 runs (257 to 260 atoms): 246 to 451 s each on 16 vCPUs (AMD EPYC, Intel Xeon).", "HSE06 single point with a search for lower states in our DFT code (257 atoms): 34 s on one H100.", "HISS single point with a search for lower states in our DFT code, 3 runs (257 to 258 atoms): 57 to 60 s each on one H200.", "HISS single point with a search for lower states in our DFT code (257 atoms): 69 s on one H100.", "TASK single point with a search for lower states in our DFT code, 4 runs (257 to 258 atoms): 103 to 197 s each on 16 vCPUs (AMD EPYC).", "relaxations with a learned potential, and not DFT, 2 runs (260 atoms): 7 to 15 s each on one shared H100.", "HSE06 single point with a search for lower states in our DFT code (260 atoms): 1,102 s on 32 vCPUs (Intel Xeon).", "HISS single point with a search for lower states in our DFT code (260 atoms): 1,127 s on 32 vCPUs (Intel Xeon).", "r²SCAN displacements of hydrogen in our DFT code (260 atoms): 354 s on 16 vCPUs (Intel Xeon)."]}